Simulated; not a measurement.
{"series": "Loss of CF3 from As(CF3)Z2 as a radical, in the gas", "what_changes": "the ligand Z, which stays", "about": "These values are gathered from the members' own records, and the series may have further members that aren't given here. A pair of members is compared in the methods that have both. The methods disagree on it if two put it in opposite orders, each by more than any stated margin, and it's otherwise too close to tell if one is within that margin. Signs are counted likewise. A percentage is null where the mean size is within the margin. Agreement between methods doesn't show that they're right.", "quantities": [{"quantity": "the reaction's enthalpy at 298 K, in kJ/mol", "methods_and_checks": ["Single points, in Gaussian bases, on PBE0-D3(BJ) structures, with shared vibrational and spin–orbit terms. CCSD(T) is in a triple-zeta basis, with MP2's correction to quadruple zeta. A member may never have been made. The check that follows covers only the members that are marked as within it. On 36 measured main-group bond enthalpies (nearly all to H, halogens or alkyls, and none of them to Ga or In), ωB97M-V is off by a mean of 10 kJ/mol (3.1%), and passes the marks that were set beforehand."], "members": [{"member": "AsH2(CF3) (Z = H)", "note": "It's within the check.", "ωB97M-V": 268.4, "PBE0-D3(BJ)": 253.8, "r²SCAN-D4": 246.8, "ωB97M(2)": 271.0, "CCSD(T)": 265.2}, {"member": "AsMe2(CF3) (Z = Me)", "note": "It's within the check.", "ωB97M-V": 286.3, "PBE0-D3(BJ)": 267.4, "r²SCAN-D4": 261.9, "ωB97M(2)": 289.1, "CCSD(T)": 283.6}, {"member": "As(CF3)3 (Z = CF3, trifluoromethyl)", "note": "It's within the check.", "ωB97M-V": 258.0, "PBE0-D3(BJ)": 240.8, "r²SCAN-D4": 238.7, "ωB97M(2)": 261.3, "CCSD(T)": 255.3}, {"member": "As(CF3)Cl2 (Z = Cl)", "note": "It's within the check.", "ωB97M-V": 238.7, "PBE0-D3(BJ)": 221.8, "r²SCAN-D4": 217.5, "ωB97M(2)": 241.6, "CCSD(T)": 236.7}], "agreement": {"margin": 4.0, "all methods": {"on_each_member's_sign": {"agree": 4, "disagree": 0}, "on_each_pair's_order": {"agree": 6, "disagree": 0}}, "PBE0-D3(BJ) against ωB97M-V": {"on_each_member's_sign": {"agree": 4, "disagree": 0}, "on_each_pair's_order": {"agree": 6, "disagree": 0}, "mean_difference": -16.9, "mean_absolute_difference_as_percent_of_the_mean_size": 6.4, "mean_absolute_difference_in_changes_between_members_as_percent_of_their_mean_size": 8.6}, "r²SCAN-D4 against ωB97M-V": {"on_each_member's_sign": {"agree": 4, "disagree": 0}, "on_each_pair's_order": {"agree": 6, "disagree": 0}, "mean_difference": -21.6, "mean_absolute_difference_as_percent_of_the_mean_size": 8.2, "mean_absolute_difference_in_changes_between_members_as_percent_of_their_mean_size": 10.2}, "ωB97M(2) against ωB97M-V": {"on_each_member's_sign": {"agree": 4, "disagree": 0}, "on_each_pair's_order": {"agree": 6, "disagree": 0}, "mean_difference": 2.9, "mean_absolute_difference_as_percent_of_the_mean_size": 1.1, "mean_absolute_difference_in_changes_between_members_as_percent_of_their_mean_size": 1.4}, "CCSD(T) against ωB97M-V": {"on_each_member's_sign": {"agree": 4, "disagree": 0}, "on_each_pair's_order": {"agree": 6, "disagree": 0}, "mean_difference": -2.65, "mean_absolute_difference_as_percent_of_the_mean_size": 1.0, "mean_absolute_difference_in_changes_between_members_as_percent_of_their_mean_size": 2.3}}}, {"quantity": "the length of the bond that breaks, in Å", "methods_and_checks": ["Relaxed in PBE0-D3(BJ), in the DFT code. On 33 measured gas-phase bond lengths, PBE0-D3(BJ) is off by a mean of 0.009 Å (0.5%), and passes the marks that were set beforehand."], "members": [{"member": "AsH2(CF3) (Z = H)", "PBE0-D3(BJ)": 2.006}, {"member": "AsMe2(CF3) (Z = Me)", "PBE0-D3(BJ)": 2.007}, {"member": "As(CF3)3 (Z = CF3, trifluoromethyl)", "PBE0-D3(BJ)": 2.021}, {"member": "As(CF3)Cl2 (Z = Cl)", "PBE0-D3(BJ)": 2.036}]}]}